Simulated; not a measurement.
{"formula": "Sr2SnMoO6", "space_group": "P2_1/c", "property": "core-level binding energy in X-ray photoemission", "of": {"line": "Mo 3d5/2"}, "method": {"name": "HSE06 without the valence electrons' spin–orbit coupling, with a core electron taken out of one atom in a supercell of 80 atoms, and the valence electrons relaxed (ΔSCF)", "program": "dft", "known_error": "In our tests without moments, this calculation in HSE06 put 15 measured lines of elements past Ti too low by 0.4 to 2.8 eV, so only differences between one element's crystals should be set against measurements."}, "notes": ["The spins were started in the crystal's ferromagnetic order. The calculated moment on Mo, if it is real, would split the line into a multiplet. The hole's spin is lined up with it in the cheaper way, and only that one energy is given. Whether the hole leaves its atom in the same spin state isn't checked.", "Counted from the valence band's top, an energy tells as much of that top as of the atom's charge, and a spectrum that is counted from the Fermi level would lie higher.", "The energies are the calculation's own, with no measured line to set their scale. In the supercell, the DFT code's search for a lower state of the electrons was off. Satellites, vibrations and surfaces are left out.", "The remaining notes are on the crystal's structure and ground state.", "r²SCAN can choose the wrong magnetic order, or give one to a crystal that really has none."], "caution": "Some of these results are doubtful; see the notes after them.", "structure": {"cell": {"a": 5.68, "b": 5.662, "c": 9.911, "beta": 124.86}, "sites": [["Sr", "4e", 0.2544, 0.0223, 0.7501], ["Sn", "2a", 0, 0, 0], ["Mo", "2d", 0.5, 0, 0.5], ["O", "4e", 0.1793, 0.0136, 0.2466], ["O", "4e", 0.2651, 0.7207, 0.037], ["O", "4e", 0.3166, 0.2264, 0.0352]], "relaxed_in": "r²SCAN", "starting_structure": "a calculated one from the Alexandria database"}, "values": {"binding_energy_from_the_valence_band_top_eV": null, "counted_from": "the valence band's top"}, "ground_state": {"method": "r²SCAN", "program": "dft", "energy_above_hull_meV_per_atom": 83, "magnetic_order": "ferromagnetic", "kind_of_order_is_decided_in_this_method": false}, "notes_on_the_results": {"notes": ["The hole leaves the supercell charged, and the permittivity with which that is corrected for couldn't be calculated. So the energies are too low, by up to about 1.5 eV in a supercell of the usual size, and aren't counted as this crystal's values. The range over the sites needs no such correction.", "These are the figures that aren't counted. Mo 227.42 eV. The same calculation in plain r²SCAN gives 229.12 eV. Part of that difference is the core's own, and alike in all of the element's crystals.", "The remaining notes are on the crystal's structure and ground state.", "The magnetic order is undecided, since the lowest states are too close to rank with confidence.", "The gap depends on the order: in r²SCAN and on the same k-points, another state, with opposed spins and no net moment, has a gap of 0.39 eV.", "Without a U, the gap in r²SCAN of a compound with moments on an open d shell can be several times too narrow."]}, "run_times": {"this_property": ["HSE06 single point (20 atoms, 32 k-points, spin-polarised): 56 s on 16 vCPUs (AMD EPYC).", "HSE06 ΔSCF core-level binding energy from a ground state and a core-hole run (80 atoms, 2×2×2 k-mesh, spin-polarised): 2.7 h on 32 vCPUs (Intel Xeon).", "r²SCAN single point (20 atoms, 32 k-points, spin-polarised): 26 s on 4 vCPUs (AMD EPYC).", "r²SCAN ΔSCF core-level binding energy from a ground state and a core-hole run (80 atoms, 2×2×2 k-mesh, spin-polarised): 3.9 min on 16 vCPUs (AMD EPYC).", "Together these used 87 vCPU-hours."]}}